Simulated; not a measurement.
{"formula": "Ba3AgAu2", "space_group": "Cmmm", "property": "relaxed structure and formation energy", "method": {"name": "r²SCAN", "program": "dft", "known_error": "On alloys and other crystals with few anions or none in our tests, it missed measured formation enthalpies by 0.05 eV per atom and volumes by 1.5% on average. Its competing phases and elements may have used any of our builds. Put on one zero, their energies agreed within 0.13 meV per atom in nine of ten, but about one magnetic run in fifty ended in another state."}, "notes": ["A learned potential took the relaxation's first steps, and DFT finished it. No distortion of lower symmetry was looked for, except any that an order of spins or orbitals brings, so the crystal may be unstable against one.", "The values with spin–orbit coupling rest on a further run, with no atom moved. All the others leave it out.", "The hull is built from a list of measured and predicted phases of these elements, in the same method. Most of those were relaxed by a learned potential and then loosely by DFT, which in a few left the potential's cell as it was.", "In our tests the cohesive energies of 22 transition metals missed by 0.4 eV per atom on average, and a compound carries its elements' errors in proportion.", "The states at the Fermi level are averaged over about 0.1 eV.", "A label such as Ba1 counts that element's sites, in the structure's order.", "The formation energy is relative to bcc Ba, fcc Ag and fcc Au.", "Our list of phases has no other structure of this formula, so none was compared."], "structure": {"cell": {"a": 5.675, "b": 17.011, "c": 4.011}, "sites": [["Ba", "2a", 0, 0, 0], ["Ba", "4i", 0, 0.3284, 0], ["Ag", "2c", 0.5, 0, 0.5], ["Au", "4j", 0, 0.1626, 0.5]], "relaxed_in": "r²SCAN", "before_relaxation": {"source": "a calculated one from the Alexandria database", "space_group": "Cmmm", "cell": {"a": 5.734, "b": 17.148, "c": 4.083}, "sites": [["Ba", "2a", 0, 0, 0], ["Ba", "4i", 0, 0.329, 0], ["Ag", "2c", 0.5, 0, 0.5], ["Au", "4j", 0, 0.1631, 0.5]]}}, "values": {"formation_energy_eV_per_atom": -0.583, "energy_above_hull_meV_per_atom": 33, "cohesive_energy_eV_per_atom": 3.22, "band_gap_eV": 0.0, "states_at_fermi_level_per_eV_per_atom": 0.87, "unenhanced_sommerfeld_coefficient_mJ_per_K2_per_mol_of_atoms": 2.06, "density_g_per_cm3": 7.84, "volume_Å3_per_atom": 32.27, "magnetic_order": "none", "formation_energy_with_spin_orbit_eV_per_atom": -0.577, "band_gap_with_spin_orbit_eV": 0.0, "states_at_fermi_level_with_spin_orbit_per_eV_per_atom": 0.81, "dimensions_of_bonding": 3, "is_polar": false, "nearest_neighbours_Å": {"Ba–Au": 3.42, "Ba–Ag": 3.47}, "neighbours": {"Ba1": "4 Au at 3.42 Å, 4 Ag at 3.47 Å and 6 Ba (2 at 4.01 and 4 at 4.07 Å)", "Ba2": "6 Au (2 at 3.46 and 4 at 3.48 Å), 2 Ag at 3.54 Å and 6 Ba (2 at 3.89, 2 at 4.01 and 2 at 4.07 Å)", "Ag": "8 Ba (4 at 3.47 and 4 at 3.54 Å)", "Au": "8 Ba (2 at 3.42, 2 at 3.46 and 4 at 3.48 Å)"}, "shortest_distances_of_other_pairs_Å": {"Ag–Au": 3.96}, "lowest_mixture_of_other_formulas": [{"formula": "Ba4AgAu3", "space_group": "Pm", "share_of_atoms": 0.667, "formation_energy_eV_per_atom": -0.66, "structure_is_from": "OQMD"}, {"formula": "Ba2AgAu", "space_group": "Pmc2_1", "share_of_atoms": 0.333, "formation_energy_eV_per_atom": -0.529, "structure_is_from": "OQMD"}], "energy_above_that_mixture_meV_per_atom": 33}, "notes_on_the_results": {"notes": ["No lower state came from starting with parallel or opposed spins."]}, "run_times": {"relaxation_and_ground_state": ["The learned potential PET-MAD, first guess at the structure, which DFT may not use (6 atoms): 9 s on 4 vCPUs (Intel Xeon).", "r²SCAN single point, 12 runs: from 8 s (6 atoms, 144 k-points, light settings) to 43 s (12 atoms, 72 k-points, spin-polarised, light settings) on 4 vCPUs (AMD EPYC), summing to 3.9 min.", "r²SCAN relaxation (6 atoms, 240 k-points, 4 steps): 9 s on 16 vCPUs (AMD EPYC).", "r²SCAN single point with band energies (6 atoms, 240 k-points, bands at 202 k-points): 11 s on 16 vCPUs (AMD EPYC).", "r²SCAN single point with density of states (6 atoms, 105 k-points, 840-point k-mesh for the density of states): 19 s on 4 vCPUs (AMD EPYC).", "r²SCAN+SOC single point with density of states (6 atoms, 105 k-points, 840-point k-mesh for the density of states): 22 s on 16 vCPUs (AMD EPYC).", "Together these used 28 vCPU-minutes."]}}